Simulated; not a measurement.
{"formula": "Ag2HgSnSe2S2", "space_group": "Fmm2", "property": "surface energy and work function", "of": {"face": "(0 1 0)", "terminations": ["Ag2Se2, with HgSnS2 at 2.10 Å beneath it as cut", "HgSnS2, with Ag2Se2 at 2.11 Å beneath it as cut"]}, "method": {"name": "r²SCAN+rVV10 on a slab", "program": "dft", "known_error": "In our r²SCAN tests, work functions were 0.2 eV too low on average and up to 0.7 (37 faces of 16 crystals), and five elements' mean surface energies within 21% of measurement; compounds' are untested."}, "notes": ["The surface stress is rough: in our test on one face of a metal, it went from 0.8 to 1.9 N/m with the mesh and the thickness.", "The cut breaks 4.1 Ag–S (2.50 Å), 2.0 Hg–Se (2.66 Å) and 2.0 Sn–Se (2.54 Å) bonds per nm², for the two new faces together.", "The slab's two sides differ, so its energy and stress are their means, and any pair of numbers is in the order of the terminations.", "The slab is bare and stoichiometric. A learned potential (PET-OMat) chose its cut and starting positions, from which r²SCAN+rVV10 relaxed it, with its middle held. A reconstruction may have been missed, and no other thickness was tried.", "The values leave out spin–orbit coupling.", "The remaining notes are on the crystal's structure and ground state.", "r²SCAN+rVV10 puts Cu's and Ag's filled d levels too high, so such a compound's gap is typically 0.6 to 1.1 eV too narrow, and can close."], "structure": {"cell": {"a": 8.166, "b": 8.421, "c": 12.063}, "sites": [["Ag", "8b", 0.25, 0.25, 0], ["Hg", "4a", 0, 0, 0.2337], ["Sn", "4a", 0, 0, 0.734], ["Se", "8c", 0, 0.2415, 0.8607], ["S", "8d", 0.2375, 0, 0.6119]], "relaxed_in": "r²SCAN+rVV10", "starting_structure": "a calculated one from the Open Quantum Materials Database", "slab": {"atoms": 24, "thickness_A": 12.6, "surface_cell": {"a": 7.28, "b": 7.28, "gamma": 111.8}}}, "values": {"mean_surface_energy_J_per_m2": 0.55, "work_function_eV": [5.73, 5.45], "mean_tensile_surface_stress_averaged_over_directions_N_per_m": 0.8, "outer_atoms_move_out_from_slab_middle_A": [{"Se": {"least": -0.12, "greatest": 0.37}, "Ag": -0.67}, {"Sn": 0.2, "S": 0.0, "Hg": -0.26}]}, "ground_state": {"method": "r²SCAN+rVV10", "program": "dft", "energy_above_hull_meV_per_atom": 33, "magnetic_order": "none"}, "notes_on_the_results": {"notes": ["Another cut of this face gives 0.5 J/m²."]}, "run_times": {"this_property": ["The learned potential PET-OMat, first guess at the structure, which DFT may not use (8 atoms): 8 s on 4 vCPUs (Intel Xeon).", "The learned potential PET-OMat, screening and relaxations of candidate slabs, 3 runs (at most 112 atoms): from 50 s (1 face) to 4.9 min (13 faces) on 16 vCPUs (AMD EPYC), summing to 7.1 min.", "r²SCAN+rVV10 relaxation in a fixed cell, 4 runs (cell with vacuum): from 50 s (24 atoms, 25 k-points, 7 steps) to 3.1 min (48 atoms, 20 k-points, 8 steps) on 16 vCPUs (AMD EPYC), summing to 6.5 min.", "r²SCAN+rVV10 single point, 7 runs: from 20 s (8 atoms, 1,024 k-points) to 2.0 min (48 atoms, 40 k-points, cell with vacuum) on 16 vCPUs, summing to 8.4 min.", "r²SCAN+rVV10 single point with band energies, 3 runs (cell with vacuum): from 64 s (24 atoms, 100 k-points, bands at 38 k-points) to 3.9 min (48 atoms, 40 k-points, bands at 17 k-points) on 16 vCPUs (AMD EPYC), summing to 6.5 min.", "Together these used 7.6 vCPU-hours.", "These runs were for 4 cuts of its faces together."]}}